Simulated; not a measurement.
{"property": "XPS core-level shifts at a defect", "host": "wurtzite GaN", "formula": "GaN", "space_group": "P6_3mc", "defect": "F on a site of N next to In on a site of Ga", "symbol": "F_N–In_Ga(0)", "charge": 0, "series": ["Core-level shifts of F in wurtzite GaN", "Core-level shifts of In in wurtzite GaN", "Core-level shifts of the host's atoms around a guest on a site of N next to In on a site of Ga in wurtzite GaN"], "method": "Every value is calculated by DFT, and not measured, in the plane-wave PAW program VASP 6.6.1. The cell has 156 sites, on a lattice from r²SCAN in our DFT code, with one mean-value k-point, a cutoff of 410 eV, a finer grid for the density than usual and the PAW files F, Ga_d_GW, In_d and N. The start is the lowest state of this charge in an earlier search of many sites, shapes and spins, in r²SCAN and HSE06. Its relaxation is in the meta-GGA r²SCAN, as a closed shell. That state's bonds, charges and core levels are used to choose at most three atoms, within 5.5 Å of the defect. On that structure, r²SCAN, the screened hybrid HSE06 and the GGA PBEsol give each one's binding energy as the difference of two total energies (ΔSCF), without and with a whole core hole. Its electron leaves the cell, the valence electrons relax, and the atoms and the other core electrons are held. The hole has no spin, and there is no spin–orbit coupling. Such an energy holds a constant of the PAW file, so only its shift is given, from a reference in the same supercell. Our own code aligns each cell with the perfect one by its far atoms' core levels, and takes out the potential of a charged defect's images, as Kumagai and Oba's point charges (Phys. Rev. B 89, 195205) in the crystal's calculated static permittivity. Bader charges are from critic2, with the smooth valence density summed in the whole density's basins, so they can differ from all-electron ones. The warm-ups start from neutral atoms' density, which in a charged cell draws a harmless warning from VASP's mixer (BRMIX).", "definitions": "A positive shift is to a higher binding energy. It's that between two peaks of one sample, with one Fermi level, in the limit of few defects. A defect that moves the Fermi level also moves all the peaks together, which isn't counted. A charged defect's own potential is counted, with no screening by free carriers or by a nearby defect of the other sign. The initial-state part is from the Kohn–Sham core level in the ground state, and the screening part is the rest, which is negative where the electrons screen the hole better than at the reference. The final state is the one that an SCF with a closed shell reached, and there are no satellites, widths or intensities. Few atoms lie beside a dilute defect, so a shift doesn't show that its peak could be seen. A small v is a vacancy.", "lab_check": "This method missed its lab check, whose mark was a mean miss of 25%. On 36 shifts of a host's atom with one or two known bonds changed, r²SCAN's mean miss was 0.63 eV, or 56% of the measured shifts' mean size (59% in HSE06 and 52% in PBEsol). Of the 34 that were measured at 0.3 eV or more, it gave 33 the right sign and 1 almost no shift, but it gave the smaller shift of Si–H in silicon the wrong sign. All are lines of O, C, Si, Ge or As, so no metal's line was checked, and none was measured at a lone defect in a bulk crystal. They are of the same bond at a surface, at an interface or in a film, where its strain, screening and charge differ. Our shift was too large in 13 of the 14 where our defect was charged (mostly O–H), and too small in 15 of the 22 where it was neutral. On 6 shifts between two forms of a guest, mostly in heavily doped or implanted samples, r²SCAN's mean miss was 2.55 eV (89%), with every sign right. Most of that miss is from two shifts in SiO₂ between forms of opposite charge, which it made about 2.5 times too large.", "known_error": "In our tests in r²SCAN, a cell about twice as large moved 35 shifts at 16 charged defects by a mean 0.02 eV (1.5% of their mean size) and at most 0.08, and 12 shifts at 6 neutral ones by a mean 0.04 eV (6%) and at most 0.15, at a deep defect in silicon. A cutoff of 600 eV with harder PAW files for the light elements moved 20 shifts by a mean 0.01 eV (0.7%). Like atoms' core levels in the perfect cells differ by up to 0.04 eV, and mostly by under 0.01, so a shift of under 0.1 eV means little. Searching 61 defects again, with three times the random moves, found a lower state at 7 of their 183 stable charges (4%).", "lines": [{"line": "F 1s", "atom": "F1", "which": "the defect's own F", "neighbours_in_r²SCAN": "3 Ga at 1.93 to 2.27 Å and 1 N at 2.50 Å", "Bader_charge_in_r²SCAN_e": -0.85, "against": "the line of F_N(+2) in the same crystal", "shift_eV": {"r²SCAN": -1.96, "HSE06": -2.04, "PBEsol": -1.82}, "agreement_between_methods": "The three methods agree on the sign. They span 0.22 eV, or 11% of their mean size.", "parts_in_r²SCAN_eV": {"initial_state": -2.1, "screening": 0.14}, "alignment_and_images_included_in_r²SCAN_eV": -0.58, "reference_sites_in_r²SCAN": [{"neighbours": "4 Ga at 2.19 to 2.28 Å", "Bader_charge_e": -0.83}]}, {"line": "In 3d", "atom": "In2", "which": "the defect's own In", "neighbours_in_r²SCAN": "3 N at 2.17 to 2.19 Å, 1 F at 2.74 Å and 1 Ga at 2.80 Å", "Bader_charge_in_r²SCAN_e": 0.94, "against": "the line of In_Ga(0) in the same crystal", "shift_eV": {"r²SCAN": -0.5, "HSE06": -0.51, "PBEsol": -0.48}, "agreement_between_methods": "The three methods agree on the sign. They span 0.03 eV, or 6% of their mean size.", "parts_in_r²SCAN_eV": {"initial_state": -0.16, "screening": -0.34}, "alignment_and_images_included_in_r²SCAN_eV": 0.0, "reference_sites_in_r²SCAN": [{"neighbours": "4 N at 2.10 to 2.11 Å", "Bader_charge_e": 1.55}]}, {"line": "N 1s", "atom": "N7", "which": "the N whose bonds the defect changes most, or one of several such, which is on or near a site of its own, 2.2 Å from the nearest part of the defect", "neighbours_in_r²SCAN": "3 Ga at 1.90 to 1.92 Å and 1 In at 2.18 Å", "Bader_charge_in_r²SCAN_e": -1.61, "against": "the line of N in the perfect crystal", "shift_eV": {"r²SCAN": -0.58, "HSE06": -0.59, "PBEsol": -0.53}, "agreement_between_methods": "The three methods agree on the sign. They span 0.06 eV, or 11% of their mean size.", "parts_in_r²SCAN_eV": {"initial_state": -0.48, "screening": -0.1}, "alignment_and_images_included_in_r²SCAN_eV": 0.07, "reference_sites_in_r²SCAN": [{"neighbours": "4 Ga at 1.95 Å", "Bader_charge_e": -1.61}]}], "structure_in_r²SCAN": {"shape": "One F lies between the sites, with 3 Ga at 1.93 to 2.27 Å and 1 N at 2.50 Å. One In lies 0.30 Å from a 4-fold site of Ga, with 3 N at 2.17 to 2.19 Å, 1 F at 2.74 Å and 1 Ga at 2.80 Å. A 4-fold site of N is empty, 1.09 Å from the F and 1.68 Å from the In. Those two atoms are 2.74 Å apart.", "largest_force_eV_per_Å": 0.02, "triplet_above_the_closed_shell_at_this_structure_and_k_point_eV": 2.13, "nearest_and_most_shifted_atoms": {"columns": "atom, x, y and z (Å from the defect's middle), Bader charge (e), and initial-state shift (eV; F 1s, Ga 2p, In 3d and N 1s) from its own site in the perfect crystal, or for one of the defect's own atoms from its reference", "rows": ["F1 -0.199 1.102 -0.605 -0.85 -2.10", "In2 0.150 -1.331 0.614 +0.94 -0.16", "Ga3 1.656 1.033 0.695 +1.34 +0.25", "Ga4 0.021 0.262 -2.330 +1.65 +0.57", "Ga5 -1.711 1.281 0.685 +1.60 +0.67", "N6 1.770 -2.611 -0.053 -1.61 -0.43", "N7 0.049 -1.627 2.769 -1.61 -0.48", "N8 -1.578 -2.516 -0.037 -1.59 -0.17", "N9 -1.615 3.074 0.007 -1.60 -0.04", "N10 -1.615 1.176 -2.718 -1.60 -0.03", "N11 1.648 2.917 0.032 -1.59 +0.01", "Ga12 -1.563 2.987 -1.959 +1.63 +0.08", "N13 1.672 1.149 -2.658 -1.61 +0.09", "Ga14 1.637 2.959 -1.927 +1.62 +0.05", "Ga15 0.055 3.884 0.635 +1.61 +0.04", "Ga16 0.062 0.229 3.268 +1.62 -0.05", "N17 -3.143 0.240 -0.030 -1.61 +0.28", "N18 -1.538 1.159 2.592 -1.60 +0.29", "N19 0.054 -1.620 -2.614 -1.61 +0.31"]}, "references": {"F_N(+2)": "One F lies on a 4-fold site of N, with 4 Ga at 2.19 to 2.28 Å.", "In_Ga(0)": "One In lies on a 4-fold site of Ga, with 4 N at 2.10 to 2.11 Å."}, "primitive_cell_Å": ["3.1839 0.0000 0.0000", "-1.5920 2.7574 0.0000", "0.0000 0.0000 5.1846"], "supercell_matrix": [[3, -1, 1], [-2, -3, 2], [1, -2, -2]], "nearest_image_Å": 12.6}, "run_times": ["r²SCAN relaxation in VASP, with core levels and a triplet's single point, 3 runs (156 atoms): 978 to 2,967 s each on 16 vCPUs (AMD EPYC, Intel Xeon).", "r²SCAN relaxation of the perfect cell in VASP, with core levels (156 atoms): 701 s on 16 vCPUs (AMD EPYC).", "r²SCAN single point in VASP, and its Bader charges in critic2, 4 runs (156 atoms): 422 to 791 s each on 16 vCPUs (AMD EPYC).", "r²SCAN single points without a core hole and with each, in VASP, from a semilocal warm-up, 4 runs (156 atoms): 970 to 2,986 s each on 16 vCPUs (AMD EPYC, Intel Xeon).", "HSE06 single point without a core hole, in VASP, from a semilocal warm-up, 4 runs (156 atoms): 2,579 to 3,532 s each on 16 vCPUs (AMD EPYC).", "HSE06 single point with a core hole, in VASP, from a semilocal warm-up, 6 runs (156 atoms): 1,786 to 3,754 s each on 16 vCPUs (AMD EPYC, Intel Xeon).", "PBEsol single points without a core hole and with each, in VASP, from a semilocal warm-up, 4 runs (156 atoms): 486 to 1,722 s each on 16 vCPUs (AMD EPYC).", "PBEsol single point without a core hole, in VASP, from a semilocal warm-up (156 atoms): 181 s on 16 vCPUs (Intel Xeon)."]}